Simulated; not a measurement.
{"formula": "Ga2TeS2", "space_group": "I4_1md", "property": "point defect", "of": {"defect": "interstitial S"}, "method": {"name": "HSE06 supercell at one k-point, with the atoms held where r²SCAN+rVV10 left them after a search in PBEsol, and corrected for its size", "program": "VASP 6.6.1, with our DFT code for the band gap and the permittivities, and pydefect 0.10.1 for the correction", "known_error": "This sort of defect wasn't checked systematically, but donors' levels deeper than 0.1 eV were 0.3 eV from measured ones on average, and anion vacancies' 0.5 eV."}, "notes": ["Charges from +2 to −2 were calculated, in a supercell of 50 atoms whose images lie 10.1 Å apart. There, at one mean-value k-point, away from Γ, VASP relaxed 17 defect structures with PBEsol, and then, with r²SCAN+rVV10, the best at each charge that the defect held. A relaxation stops, often at its first step in the second functional, once it is predicted to gain under 4 meV more in the first or 8 meV in the second, and that gain is counted. One that runs out of steps may have up to 50 meV left. The size correction (after Kumagai and Oba) uses a static permittivity of 7.4 to 9.1 by axis.", "Each charge's spin was chosen at a k-point that splits degenerate levels, and in PBEsol unless another came close there, so a higher one may be the true one. Only its likeliest places were calculated, so a lower one may have been missed. Only the nearest neighbours are listed, so longer bonds may be left out.", "The remaining notes are on the crystal's structure and ground state.", "The gap in r²SCAN+rVV10 is typically 20 to 30% too narrow, by our tests.", "With spin–orbit coupling a gap in r²SCAN+rVV10 is usually too narrow, so it needn't be nearer the real one than the gap without."], "caution": "Some of these results are doubtful; see the notes after them.", "values": {"host_band_gap_eV": 3.02, "stable_charges": [2, 1, 0, -2], "transition_levels": [{"charges": "+2/+1", "above_valence_band_eV": 0.06, "below_conduction_band_eV": 2.95}, {"charges": "+1/0", "above_valence_band_eV": 0.36, "below_conduction_band_eV": 2.66}, {"charges": "0/-2", "above_valence_band_eV": 2.57, "below_conduction_band_eV": 0.44}]}, "structure": {"cell": {"a": 7.079, "c": 10.117}, "sites": [["Ga", "8b", 0, 0.2222, 0], ["Te", "4a", 0, 0, 0.5883], ["S", "8b", 0, 0.2579, 0.2248]], "relaxed_in": "r²SCAN+rVV10", "starting_structure": "a calculated one from the Materials Project"}, "ground_state": {"method": "r²SCAN+rVV10", "program": "our DFT code", "energy_above_hull_meV_per_atom": 0, "magnetic_order": "none"}, "notes_on_the_results": {"notes": ["VASP then ran HSE06 on five of the defect's structures and on the perfect cell, with the atoms held. Those are the states that were stable in r²SCAN or might become so, and the hybrid hasn't tested any other charge. The valence-band top is the perfect cell's highest level, moved by r²SCAN's step from its k-point to the true top, and the gap of 3.0 eV is HSE06's by our DFT code. These values leave out spin–orbit coupling, which narrows the ground state's gap by 0.12 eV.", "As the Fermi level rises through the gap, the defect's charge goes from +2 to +1, then 0, then −2. (+2/+1) lies 0.06 eV above the valence-band top and 2.95 eV below the conduction-band bottom. (+1/0) lies 0.36 eV above the valence-band top and 2.66 eV below the conduction-band bottom. (0/−2) lies 2.57 eV above the valence-band top and 0.44 eV below the conduction-band bottom. It takes more than one electron at once (negative U), and there the charge −1 lies 0.21 eV higher.", "Counting from the valence-band top, the study from r²SCAN+rVV10's energies, in the same gap, has (+1/0) at 0.40 eV; (0/−2) at 2.48 eV.", "At a charge of −2, it has 2 Ga at 2.34 Å and 1 Te at 2.77 Å, and one Te atom has moved 1.4 Å away from it. At a charge of 0, it has 1 Ga at 2.22 Å and 1 Te at 2.41 Å, and one Te atom has moved 1.0 Å away from it. At a charge of +1, with one unpaired electron and 81% of the atoms' spin on two Te, it has 1 Ga at 2.25 Å and 1 Te at 2.40 Å, and one Te atom has moved 1.1 Å away from it. At a charge of +2, it has 1 Ga at 2.29 Å and 1 Te at 2.38 Å, and 2 Te atoms have moved 0.9 to 1.0 Å off their sites.", "That near the valence-band top, and at so high a charge, (+2/+1) may not lie in the gap at all, given the error of the correction for the cell's size.", "HSE06 often makes so wide a gap too narrow, by a few tenths of an eV or, in the widest, by over 2 eV, so levels may lie further from one edge or both than is given, and one just inside the true gap may be missed."]}, "run_times": {"this_property": ["Our DFT code, r²SCAN single point, 2 runs (10 atoms): 7 s (75 k-points) and 13 s (144 k-points) on 4 vCPUs.", "Our DFT code, r²SCAN single point with band energies, 3 runs (10 atoms, 75 k-points): from 12 s (bands at 4 k-points) to 16 s (bands at 43 k-points) on 4 vCPUs, summing to 42 s.", "Our DFT code, HSE06 single point with band energies (10 atoms, 75 k-points, bands at 2 k-points): 81 s on 16 vCPUs (AMD EPYC).", "Our DFT code, r²SCAN DFPT Γ-point phonons, permittivity and Born charges with their ground state (10 atoms, 75 k-points, further k-points of its own for the field's response): 33 s on 16 vCPUs (AMD EPYC).", "pydefect, finite-size charge corrections, 20 runs: 2 to 3 s each on 4 vCPUs, summing to 53 s.", "Its runs, timed or not, include those on the perfect crystal, and the semilocal search for the defect's structures."]}}